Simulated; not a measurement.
{"series": "P in place of Si at the interfaces of NiSi (MnP type)", "what_changes": "the other material or the faces that meet", "about": "These values are gathered from the members' own records, and the series may have further members that aren't given here. A pair of members is compared in the methods that have both. The methods disagree on it if two put it in opposite orders, each by more than any stated margin, and it's otherwise too close to tell if one is within that margin. Signs are counted likewise. A percentage is null where the mean size is within the margin. Agreement between methods doesn't show that they're right.", "quantities": [{"quantity": "segregation energy, in eV: the guest's lowest form at the interface less its lowest in the bulk, so negative where it's bound", "methods_and_checks": [{"for": ["coincidence interface of Pnma NiSi(010) with two sheets of graphene"], "about": "r²SCAN+rVV10 relaxations, from a learned potential's search, with the other methods as single points on those structures, scaled to their own lattices. They're at 0 K, with one guest in a small periodic cell. A guest is kept to its named sort of site, in the bulk too, though it may prefer another. In our tests on 6 cases at interfaces, twice the area moved the lowest segregation energy by 0.04 eV on average (8% of the mean size, and at most 0.11 eV), and the change in the work of separation by 0.07 eV on average (8% of the mean size, and at most 0.18 eV). Harder searches on other potentials found a form over 0.05 eV lower, in the bulk or at the interface, in none of 20 random cases, and on the faces in 4 of 20. None of those tests had a compound wire or SiO2. Too few measurements could be compared to pass or fail our segregation energies at interfaces. Against the only one, a loosely measured enthalpy at Al's interface with Al₂O₃, r²SCAN bound the guest too weakly, by 57% of the measured size."}, {"for": ["coincidence interface of Pnma NiSi(010) with Ta-terminated WC-type TaN(0001)"], "about": "r²SCAN relaxations, from a learned potential's search, with the other methods as single points on those structures, scaled to their own lattices. They're at 0 K, with one guest in a small periodic cell. A guest is kept to its named sort of site, in the bulk too, though it may prefer another. In our tests on 6 cases at interfaces, twice the area moved the lowest segregation energy by 0.04 eV on average (8% of the mean size, and at most 0.11 eV), and the change in the work of separation by 0.07 eV on average (8% of the mean size, and at most 0.18 eV). Harder searches on other potentials found a form over 0.05 eV lower, in the bulk or at the interface, in none of 20 random cases, and on the faces in 4 of 20. None of those tests had a compound wire or SiO2. Too few measurements could be compared to pass or fail our segregation energies at interfaces. Against the only one, a loosely measured enthalpy at Al's interface with Al₂O₃, r²SCAN bound the guest too weakly, by 57% of the measured size."}], "members": [{"member": "coincidence interface of Pnma NiSi(010) with two sheets of graphene", "r²SCAN+rVV10": -0.74, "rev-vdW-DF2": -0.65, "RPBE+D4": -0.68}, {"member": "coincidence interface of Pnma NiSi(010) with Ta-terminated WC-type TaN(0001)", "note": "The clean interface already has Si near a site of the crystal's Ni (1.1 Å from the plane). Sites here are named by their atoms in the clean cell. So a guest or vacancy in such an atom's place is really on the other sublattice, and its binding includes that antisite's removal, while the other element in its place restores the crystal's order.", "r²SCAN": -0.41, "PBEsol": -0.38, "RPBE": -0.38}]}, {"quantity": "change in the ideal work of separation, in eV for each guest, when the interface is parted into two free faces, with the guest on the face of the wire", "methods_and_checks": [{"for": ["coincidence interface of Pnma NiSi(010) with two sheets of graphene"], "about": "r²SCAN+rVV10 relaxations, from a learned potential's search, with the other methods as single points on those structures, scaled to their own lattices. They're at 0 K, with one guest in a small periodic cell. A guest is kept to its named sort of site, in the bulk too, though it may prefer another. In our tests on 6 cases at interfaces, twice the area moved the lowest segregation energy by 0.04 eV on average (8% of the mean size, and at most 0.11 eV), and the change in the work of separation by 0.07 eV on average (8% of the mean size, and at most 0.18 eV). Harder searches on other potentials found a form over 0.05 eV lower, in the bulk or at the interface, in none of 20 random cases, and on the faces in 4 of 20. None of those tests had a compound wire or SiO2. This sort missed its lab check, of the sign of a guest's effect on adhesion. With the guest in the lowest form that counted on either face, r²SCAN (in some cases r²SCAN+rVV10) had the right sign in 12 of 13 cases where it lowers a measured adhesion, and in 6 of 11 where it raises one (3 of 11 before we found values on oxides' faces unsound, and stopped counting them). With the guest kept on the wire's face those were 9 of 13 and 9 of 11. Most of the measurements are loose, and a bare face can be far more reactive than a real one."}, {"for": ["coincidence interface of Pnma NiSi(010) with Ta-terminated WC-type TaN(0001)"], "about": "r²SCAN relaxations, from a learned potential's search, with the other methods as single points on those structures, scaled to their own lattices. They're at 0 K, with one guest in a small periodic cell. A guest is kept to its named sort of site, in the bulk too, though it may prefer another. In our tests on 6 cases at interfaces, twice the area moved the lowest segregation energy by 0.04 eV on average (8% of the mean size, and at most 0.11 eV), and the change in the work of separation by 0.07 eV on average (8% of the mean size, and at most 0.18 eV). Harder searches on other potentials found a form over 0.05 eV lower, in the bulk or at the interface, in none of 20 random cases, and on the faces in 4 of 20. None of those tests had a compound wire or SiO2. This sort missed its lab check, of the sign of a guest's effect on adhesion. With the guest in the lowest form that counted on either face, r²SCAN (in some cases r²SCAN+rVV10) had the right sign in 12 of 13 cases where it lowers a measured adhesion, and in 6 of 11 where it raises one (3 of 11 before we found values on oxides' faces unsound, and stopped counting them). With the guest kept on the wire's face those were 9 of 13 and 9 of 11. Most of the measurements are loose, and a bare face can be far more reactive than a real one."}], "members": [{"member": "coincidence interface of Pnma NiSi(010) with two sheets of graphene", "r²SCAN+rVV10": 0.02, "rev-vdW-DF2": 0.01, "RPBE+D4": 0.03}, {"member": "coincidence interface of Pnma NiSi(010) with Ta-terminated WC-type TaN(0001)", "note": "In r²SCAN, on the faces, the cell without the guest is magnetic, which may be an artefact. The clean NiSi parts more easily within itself, so this isn't where the joint would break, and its own atoms may also gain by staying on the other face. The clean interface already has Si near a site of the crystal's Ni (1.1 Å from the plane). Sites here are named by their atoms in the clean cell. So a guest or vacancy in such an atom's place is really on the other sublattice, and its binding includes that antisite's removal, while the other element in its place restores the crystal's order.", "r²SCAN": -0.68, "PBEsol": -0.55, "RPBE": -0.66}]}]}